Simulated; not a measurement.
{"formula": "Fe2P2O7", "space_group": "C2/m", "property": "band gap", "method": {"name": "HSE06, without phonons or spin–orbit coupling", "program": "dft", "known_error": "In our tests on 44 magnetic insulators of 3d metals, HSE06 missed the measured gap, mostly an edge of absorption, by 0.7 eV on average, and was usually too wide."}, "notes": ["Whether the gap is direct is judged in the zone of the magnetic cell, which is twice as large as the crystal's primitive cell and folds its bands.", "Excitations within a partly filled d shell can absorb light far below this gap.", "The remaining notes are on the crystal's structure and ground state.", "r²SCAN+U can choose the wrong magnetic order, or give one to a crystal that really has none."], "structure": {"cell": {"a": 8.571, "b": 7.539, "c": 7.37, "beta": 123.47}, "sites": [["Fe", "4g", 0, 0.2135, 0], ["P", "4i", 0.1592, 0, 0.7491], ["O", "2c", 0, 0, 0.5], ["O", "4i", 0.0601, 0, 0.8708], ["O", "8j", 0.2314, 0.3309, 0.2082]], "relaxed_in": "r²SCAN+U (U = 2.5 eV on Fe)", "starting_structure": "a calculated one from the Alexandria database"}, "values": {"band_gap_eV": 3.76, "gap_type": "indirect, but nearly direct", "least_direct_gap_eV": 3.78, "sizes_of_the_largest_moments_within_atomic_spheres_μB": {"Fe": 3.33}}, "ground_state": {"method": "r²SCAN+U", "program": "dft", "energy_above_hull_meV_per_atom": 84, "band_gap_eV": 3.12, "magnetic_order": "antiferromagnetic"}, "notes_on_the_results": {"notes": ["The remaining notes are on the crystal's structure and ground state.", "The crystal lies 84 meV per atom above another structure of this formula, a measured one (COD 4000291) in space group P2_1/c."]}, "run_times": {"this_property": ["HSE06 single point with band energies (22 atoms, 18 k-points, bands at 6 k-points, spin-polarised): 48 s on 16 vCPUs (Intel Xeon)."]}}